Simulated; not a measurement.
{"material": "amorphous Si₅₈H₄₂ at 1.839 g/cm³", "nominal_atomic_percent": {"H": 42.0, "Si": 58.0}, "how_its_cells_were_made": "Learned potentials (NEPs) cooled 6 melts of about 143 atoms (starting temperature 2100 to 2500 K) at 4.6 to 22 K/ps, at the stated density. Of several coolings of each, the amorphous one of lowest energy was annealed by the learned potential PET-MAD. The amorphous ones were 6 from NEP89. VASP, in r²SCAN+rVV10 without spin, then relaxed each glass's atoms at 0 K. Springs hindered gas molecules from forming while it was hot. The density is an input. So fast a quench leaves far more dangling bonds than a real film has, and the composition may really crystallise or unmix.", "cell": "Number 2 of 6. One cell's values scatter about the glass's.", "atoms_in_the_cell": {"H": 60, "Si": 83}, "structure": {"method": "A learned potential's quench, last relaxed in r²SCAN+rVV10 by our DFT code.", "cubic_cell_side_angstrom": 12.926, "positions_angstrom": {"H": [[9.59, 11.08, 12.39], [8.06, 12.74, 12.73], [8.21, 8.56, 2.49], [7.22, 4.59, 2.53], [10.25, 4.2, 11.46], [12.22, 5.38, 10.04], [12.43, 7.74, 12.01], [3.5, 5.82, 9.07], [3.74, 12.81, 1.83], [5.02, 4.18, 0.04], [0.1, 1.76, 3.6], [2.47, 7.78, 11.19], [4.0, 12.24, 11.51], [11.18, 3.11, 2.5], [6.8, 7.04, 12.23], [5.89, 0.06, 10.12], [9.76, 3.76, 0.63], [4.89, 1.07, 8.3], [1.91, 9.09, 0.22], [7.63, 9.97, 1.13], [8.12, 12.24, 10.45], [8.7, 8.34, 0.57], [1.26, 11.63, 0.95], [2.18, 1.01, 2.96], [0.62, 8.09, 9.73], [1.55, 10.38, 9.06], [10.75, 7.75, 10.05], [12.05, 5.37, 12.4], [4.16, 7.93, 0.56], [6.68, 2.94, 0.53], [4.24, 9.84, 1.29], [4.87, 1.46, 12.83], [9.55, 6.91, 11.8], [1.55, 4.96, 9.39], [2.13, 9.53, 2.32], [7.29, 2.26, 2.8], [9.33, 1.55, 3.65], [4.26, 1.03, 5.67], [9.69, 0.09, 11.32], [12.55, 4.21, 3.81], [6.13, 8.51, 10.86], [2.85, 0.4, 6.85], [3.91, 9.59, 11.88], [1.28, 6.38, 12.89], [7.18, 10.6, 11.33], [3.96, 10.84, 8.87], [0.44, 3.97, 1.42], [7.54, 2.22, 5.88], [9.67, 10.17, 2.11], [1.27, 4.45, 11.39], [12.21, 2.38, 0.28], [8.77, 1.1, 7.12], [4.37, 6.02, 11.56], [1.36, 1.67, 5.66], [4.57, 7.91, 9.56], [7.96, 8.42, 5.68], [6.96, 6.53, 10.11], [2.14, 0.94, 1.02], [7.18, 4.87, 0.17], [7.97, 2.23, 12.03]], "Si": [[3.03, 5.44, 2.4], [5.13, 0.64, 4.54], [2.12, 12.06, 6.57], [9.99, 3.89, 2.1], [4.47, 4.53, 11.63], [6.72, 6.24, 0.54], [9.33, 5.35, 8.57], [9.97, 10.84, 5.52], [2.61, 8.19, 4.99], [5.93, 6.49, 7.19], [11.08, 10.42, 1.7], [10.09, 7.62, 8.71], [7.89, 12.88, 7.51], [8.01, 3.5, 3.18], [12.71, 0.31, 3.78], [0.58, 1.76, 8.71], [5.9, 3.68, 9.95], [4.1, 7.03, 8.45], [6.69, 12.19, 5.58], [2.56, 8.32, 7.31], [2.6, 12.61, 11.17], [3.8, 3.4, 6.8], [9.65, 4.44, 6.42], [0.14, 3.58, 7.27], [5.04, 2.42, 3.01], [1.97, 4.79, 6.35], [0.2, 5.32, 8.85], [7.3, 0.33, 9.74], [11.31, 12.74, 1.96], [11.26, 1.99, 9.27], [11.45, 0.13, 5.76], [5.86, 6.94, 3.45], [7.9, 7.11, 2.37], [3.55, 10.43, 7.48], [2.71, 2.39, 2.97], [12.15, 0.91, 0.03], [8.31, 11.51, 4.03], [1.38, 12.92, 0.19], [2.35, 3.54, 11.84], [2.5, 9.14, 11.79], [1.71, 11.89, 4.25], [4.3, 2.35, 8.81], [0.6, 7.59, 8.32], [12.2, 9.0, 3.19], [11.04, 8.68, 5.23], [7.03, 10.89, 2.13], [12.63, 5.69, 4.0], [9.33, 11.06, 7.75], [7.84, 2.46, 10.57], [3.81, 12.19, 3.19], [4.95, 4.74, 3.61], [7.65, 3.66, 5.48], [5.89, 1.76, 0.96], [4.85, 10.23, 2.58], [1.42, 9.66, 3.63], [9.86, 3.66, 10.12], [9.93, 6.1, 2.79], [5.49, 10.2, 6.15], [2.43, 1.8, 10.19], [4.62, 6.83, 1.46], [11.0, 2.4, 6.81], [8.31, 9.14, 8.63], [9.18, 0.35, 2.78], [7.48, 0.06, 1.16], [7.42, 9.24, 10.79], [5.51, 4.62, 5.85], [1.39, 10.75, 10.49], [10.58, 6.25, 5.04], [0.04, 12.59, 7.53], [7.0, 8.54, 6.83], [7.02, 5.54, 8.98], [1.9, 3.73, 1.27], [9.15, 8.32, 12.08], [2.25, 2.78, 5.2], [12.74, 6.59, 12.9], [12.0, 11.05, 10.7], [1.93, 6.06, 4.41], [4.79, 8.79, 4.39], [11.99, 6.95, 2.14], [11.76, 8.73, 7.44], [11.56, 10.89, 8.44], [10.69, 10.04, 12.34], [11.11, 0.3, 10.94]]}}, "density": {"method": "It's an input.", "g_per_cm3": 1.84}, "pressure": {"method": "The static pressure at that density, in r²SCAN+rVV10 by our DFT code.", "known_error": "It was within 1.5 GPa of VASP's in 19 films. It depends on the quench, and isn't a prediction of a deposited film's stress.", "gpa": 1.6}, "thermal_conductivity": {"method": "Calculated by the harmonic theory of Allen and Feldman, in r²SCAN+rVV10 without spin, by our plane-wave PAW DFT code. That relaxed the cell's atoms again at its volume, to 0.003 eV/Å, and found its force constants by perturbation theory, at 500 eV and the k-point (¼, ¼, ¼). They were interpolated to 4×4×4 wavevectors, with the long-ranged forces of the Born charges. A mode's diffusivity sums its couplings to the others by the heat flux, and we gave that sum's delta function a Gaussian's standard deviation of 1.1 meV, which is four spacings of the lower half of the modes. The modes have Bose–Einstein statistics, and the structure is frozen at every temperature. Anharmonicity, the long free paths of sound waves, any electrons' heat and a film's interfaces are left out.", "known_error": "It failed its check, and can read far too low. For 17 films of silicon nitride, silicon and carbon at room temperature, it gave a median 0.7 of the measured value, and 0.4 to 1.0 for eight in ten. It told them apart no better than one constant does. Hydrogenated silicon came out at a third of the measured value, and a bulk diamond-like carbon at under a tenth. Three carbon films read 0.8 to 1.5 at room temperature, and 0.4 to 0.9 at 100 K.", "at_300_k_w_per_m_k": 0.497, "along_x_y_and_z_at_300_k_w_per_m_k": [0.514, 0.532, 0.445], "by_temperature_w_per_m_k": {"100 K": 0.302, "150 K": 0.384, "200 K": 0.437, "250 K": 0.473, "300 K": 0.497, "400 K": 0.527, "500 K": 0.543, "600 K": 0.553}}, "dielectric_response": {"method": "Perturbation theory in r²SCAN+rVV10 by our DFT code, on a shifted 2×2×2 mesh, with the ions' part from the harmonic modes at Γ. One soft mode can dominate that part in a cell.", "known_error": "These weren't checked against measurements, and defect levels in a quenched cell's gap can inflate them. In 16 cells the electronic constant was a median 7% above that of a method in VASP, and the static one 11%.", "electronic_dielectric_constant": 8.29, "static_dielectric_constant": 9.56, "mean_born_charges_e": {"H": -0.54, "Si": 0.39}}, "run_times": ["r²SCAN+rVV10 relaxation, perturbation theory with a field and Allen–Feldman sums in our DFT code (143 atoms): 1,916 s on 16 vCPUs (AMD EPYC)."]}